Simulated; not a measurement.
{"formula": "GeTe", "space_group": "R3m", "property": "core-level shift in X-ray photoemission", "of": {"line": "Ge 3d", "reference": "germanium, in space group 227"}, "method": {"name": "r²SCAN without spin–orbit coupling, with a core electron taken out of one atom in a supercell of 32 atoms, and the valence electrons relaxed (ΔSCF). Our own script subtracts the reference crystal's result", "program": "VASP 6.6.1, with our DFT code and pydefect 0.10.1 for a charged supercell's images", "known_error": "In our tests on 31 lines of mostly covalent crystals with a gap and no oxygen or halogen, it missed the measured shifts by 0.3 eV on average, usually too high, and by about 0.9 in diamond, AlN and ZnS, while in ionic oxides most shifts were about 1 eV too high."}, "notes": ["The hole leaves the supercell charged. The screening part includes a correction of +0.06 eV for its periodic images, with the electrons' permittivity of 31.0 to 39.9 that our DFT code gives in r²SCAN.", "Counted from the valence band's top, as the known error's measurements of such crystals are too, a shift tells as much of that top as of the atom's charge. Counted from the Fermi level, as most spectra are, the line would lie higher by up to that top's real distance from the conduction band. The top is r²SCAN's, whose error differs between kinds of state, so a small shift between two crystals with unlike tops may be the functional's.", "If the valence band's top is mainly of the p states of Te, spin–orbit coupling would raise it, and the shift with it, by tenths of an eV.", "The reference is counted from its valence band's top, so the shift is higher than it would be from its Fermi level, by up to its gap. The reference's hole is corrected for its periodic images, and that is subtracted with it.", "A positive shift is a higher binding energy than the reference's. The initial-state part is from the level's depth in the ground state, and the screening part is positive where the hole is screened less well than in the reference. Satellites, vibrations and surfaces are left out.", "The level's depth is from the crystal's own cell, and the screening part from two runs of the supercell with the same settings, with the hole and without. There the hole's atom is a species of its own, and the others may have softer PAW files.", "The reference was calculated at its measured structure.", "The remaining notes are on the crystal's structure and ground state.", "A real form can lie above another if it is made at high pressure or temperature. DFT can also misrank two forms, as r²SCAN puts rutile above anatase, and hcp Co above bcc.", "Without spin–orbit coupling, a narrow gap in r²SCAN+rVV10 of a compound of Sb, Te, Hg or Tl can be too wide as well as too narrow."], "caution": "The crystal's structure or ground state is in some doubt; see the notes after the results.", "values": {"binding_energy_from_the_valence_band_top_eV": 29.75, "binding_energy_shift_eV": 0.39, "initial_state_part_eV": 0.47, "screening_part_eV": -0.07, "counted_from": "the valence band's top", "reference_counted_from": "the valence band's top"}, "structure": {"cell": {"a": 4.172, "c": 10.81}, "sites": [["Ge", "3a", 0, 0, 0], ["Te", "3a", 0, 0, 0.4677]], "relaxed_in": "r²SCAN+rVV10", "starting_structure": "a calculated one from the Materials Project"}, "ground_state": {"method": "r²SCAN+rVV10", "program": "our DFT code", "energy_above_hull_meV_per_atom": 24, "magnetic_order": "none"}, "notes_on_the_results": {"notes": ["The remaining notes are on the crystal's structure and ground state.", "The crystal lies 24 meV per atom above another structure of this formula, one from Alexandria in space group R-3m, whose strongest bonds, judged by their lengths, form layers."]}, "run_times": {"this_property": ["Our DFT code, r²SCAN DFPT permittivity and Born charges with their ground state, 2 runs (2 atoms, 9×9×9 k-mesh): 6 s (9×9×9 k-mesh for the density and further k-points of its own for the field's response) and 1.7 min (18×18×18 k-mesh for the density and further k-points of its own for the field's response) on 4 vCPUs (AMD EPYC).", "pydefect, image-charge correction, 2 runs: 2 to 3 s each on 4 vCPUs (AMD EPYC).", "Its runs, timed or not, include those on its reference."]}}